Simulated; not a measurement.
{"formula": "Mn2PtAu4", "space_group": "C2/m", "property": "Mössbauer parameters", "of": {"nucleus": "197Au"}, "method": {"name": "r²SCAN", "program": "dft", "known_error": "Those of linear gold(I) were 11 to 38% too small, and those of square-planar gold(III) up to 1.9 mm/s off, most of all where the measured one is near zero. These runs use the DFT code's usual PAW data, as the ground state did."}, "notes": ["The hyperfine field rests on the calculated magnetic order, leaves out its orbital and dipolar parts, which can be as large, and isn't given as a value. It has hardly been tested at this nucleus, and may be several times off.", "Spin–orbit coupling is left out, which can move the gradients at and beside Pt and Au. In our tests it moved some heavy elements' by next to nothing, and Bi's in Bi₂Se₃ by over half.", "The gradients are those of the magnetic state, whose order, uneven filling of the orbitals or slight distortion can give a site a gradient or an asymmetry that the structure's symmetry forbids.", "The remaining notes are on the crystal's structure and ground state.", "r²SCAN can give a metal moments that are too large, or that the real one lacks, and can choose the wrong order."], "structure": {"cell": {"a": 9.264, "b": 3.891, "c": 6.436, "beta": 96.8}, "sites": [["Mn", "4i", 0.4275, 0, 0.2707], ["Pt", "2a", 0, 0, 0], ["Au", "4i", 0.136, 0, 0.4298], ["Au", "4i", 0.2847, 0, 0.8551]], "relaxed_in": "r²SCAN", "starting_structure": "a calculated one from the Alexandria database"}, "values": {"sites": {"Au1": {"isomer_shift_mm_per_s": null, "quadrupole_splitting_mm_per_s": 0.86, "Vzz_1e21_V_per_m2": 8.04, "asymmetry": 0.18, "Vzz_axis": "along b", "contact_hyperfine_field_T": null}, "Au2": {"isomer_shift_mm_per_s": null, "quadrupole_splitting_mm_per_s": -0.31, "Vzz_1e21_V_per_m2": -2.75, "asymmetry": 0.69, "Vzz_axis": "along its bonds to Mn and Pt", "contact_hyperfine_field_T": null}}}, "ground_state": {"method": "r²SCAN", "program": "dft", "energy_above_hull_meV_per_atom": 60, "magnetic_order": "ferromagnetic"}, "notes_on_the_results": {"notes": ["The parameters are for atoms at rest. Velocities are for the γ ray of 77.3 keV. The splitting has the sign of eQVzz, for the ground level's tabulated quadrupole moment Q of +547 mb (Stone, IAEA, INDC(NDS)-0833, 2021). A site's number counts its element's sites in the structure's order.", "At Au1 the isomer shift comes out as +1.37 mm/s.", "At Au1 the calculation gives a contact hyperfine field of −147.2 T, counted as positive along the crystal's net spin moment.", "At Au2 the isomer shift comes out as +1.05 mm/s.", "At Au2 the calculation gives a contact hyperfine field of −116.2 T, counted as positive along the crystal's net spin moment.", "By Löwdin's projections in the DFT code, Au1's d orbitals hold 9.73 electrons, and dxy + dx²−y² − (dxz + dyz)/2 − dz² is 0.00, with z along the axis of Vzz; Au2's d orbitals hold 9.72 electrons, and dxy + dx²−y² − (dxz + dyz)/2 − dz² is 0.00, with z along the axis of Vzz. These counts move charge from anions to cations, so they compare only between sites with like neighbours, and to about 0.03 electron. A positive imbalance makes Vzz more positive, but uneven p orbitals, which aren't counted, often outweigh it.", "The isomer shift is against a source in Pt, from the density at the nucleus by a straight line that is fitted to the measured shifts of 12 sites. It misses those by nearly a fifth of their range, so the shift isn't given as a value."]}, "run_times": {"this_property": ["r²SCAN single point with electric field gradients (7 atoms, 3,750 k-points, spin-polarised): 2.2 min on 16 vCPUs (Intel Xeon).", "r²SCAN single point with electric field gradients on a coarser k-mesh as a check (7 atoms, 1,620 k-points, spin-polarised): 38 s on 16 vCPUs (Intel Xeon).", "r²SCAN single point (7 atoms, 784 k-points, spin-polarised): 64 s on 16 vCPUs (AMD EPYC).", "Together these used 63 vCPU-minutes."]}}